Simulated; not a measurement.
{"formula": "CdZn4Se5", "space_group": "P3m1", "property": "large polarons", "method": {"name": "r²SCAN, by Fröhlich's model and Feynman's solution of it, from the band masses, the Born charges and the vibrations at Γ", "program": "dft", "known_error": "In our tests on six simple semiconductors and halides, the electrons' coupling lay within 20% of the value that follows from measurements in five (listed by Devreese, arXiv:cond-mat/0004497) and was half of it in CuCl (whose measured phonon we took from memory), and holes, edges of d or f bands and compounds of Pb, Bi or Po weren't tested."}, "notes": ["Spin–orbit coupling is left out. Where an edge is made of the levels of Se, other than s levels, it can change that carrier's mass severalfold, and the other values change with the mass.", "Masses are in electron masses, at the polar phonons' energy from each band edge, and α is the Fröhlich coupling. The model leaves out short-range forces, which can trap a carrier whatever its α.", "The remaining notes are on the crystal's structure and ground state.", "The gap in r²SCAN is typically 20 to 30% too narrow, by our tests."], "caution": "Some of these results are doubtful; see the notes after them.", "structure": {"cell": {"a": 4.056, "c": 33.552}, "sites": [["Cd", "1a", 0, 0, 0], ["Cd", "1a", 0, 0, 0.2086], ["Zn", "1a", 0, 0, 0.4083], ["Zn", "1a", 0, 0, 0.6026], ["Zn", "1a", 0, 0, 0.7969], ["Zn", "1b", "1/3", "2/3", 0.1024], ["Zn", "1b", "1/3", "2/3", 0.3112], ["Zn", "1b", "1/3", "2/3", 0.5055], ["Zn", "1b", "1/3", "2/3", 0.6997], ["Zn", "1b", "1/3", "2/3", 0.8938], ["Se", "1a", 0, 0, 0.0787], ["Se", "1a", 0, 0, 0.2872], ["Se", "1a", 0, 0, 0.4816], ["Se", "1a", 0, 0, 0.6758], ["Se", "1a", 0, 0, 0.8701], ["Se", "1b", "1/3", "2/3", 0.1753], ["Se", "1b", "1/3", "2/3", 0.3844], ["Se", "1b", "1/3", "2/3", 0.5787], ["Se", "1b", "1/3", "2/3", 0.773], ["Se", "1b", "1/3", "2/3", 0.9667]], "relaxed_in": "r²SCAN", "starting_structure": "a calculated one from the Alexandria database"}, "values": {"electron_frohlich_coupling": 0.401, "electron_polaron_binding_meV": 12, "electron_polaron_mass_m_e": 0.14, "hole_frohlich_coupling": null, "hole_polaron_binding_meV": null, "hole_polaron_mass_m_e": null, "mean_longitudinal_polar_phonon_meV": 29}, "ground_state": {"method": "r²SCAN", "program": "dft", "energy_above_hull_meV_per_atom": 20, "magnetic_order": "none"}, "notes_on_the_results": {"notes": ["ε∞ is 6.37 and ε₀ is 9.50, and 1/ε∞ − 1/ε₀, as a mean over directions, is 0.0517. The longitudinal polar modes that screen most lie at about 30 meV.", "Electrons, at Γ: the conductivity mass is 0.13, and α uses ⟨√m⟩² = 0.13. Summed over the polar modes, α is 0.40, and with a mean phonon of 29 meV the length √(ħ/2mω) is 32.0 Å. The polaron is bound by 11.7 meV, and its mass is 0.14.", "Holes, at Γ: the conductivity mass is 1.7, and α uses ⟨√m⟩² = 1.4, over 2 bands. Summed over the polar modes, α is 1.32, and with a mean phonon of 29 meV the length √(ħ/2mω) is 9.6 Å. The polaron is bound by 39.3 meV, and its mass is 2.5. With the band's anisotropy, the coupling is taken to add to the polaron's mass as α = 1.88 would in a round band. By direction and band, the masses run from about 0.18 to 110 or more, so one mass stands for them only roughly. None of these numbers for the holes counts as a value, since in some directions their band turns back short of the energy at which its mass is fitted, which can make the conductivity mass several times too light.", "The lowest vibration at Γ, at 19 cm⁻¹, is too near zero to tell whether the crystal would distort.", "With so narrow a calculated gap, ε∞ and a light band's mass can be far off, and the polarons' values with them.", "The remaining notes are on the crystal's structure and ground state.", "Another structure of this formula, one from the Materials Project in space group I-4m2, lies 11 meV per atom below the crystal."]}, "run_times": {"this_property": ["r²SCAN DFPT Γ-point phonons, permittivity and Born charges with their ground state (20 atoms, 64 k-points, 242-point k-mesh for the density and further k-points of its own for the field's response): 5.1 min on 16 vCPUs (Intel Xeon).", "r²SCAN single point with band energies (20 atoms, 36 k-points, bands at 56 k-points): 38 s on 16 vCPUs (Intel Xeon).", "Together these used 92 vCPU-minutes."]}}